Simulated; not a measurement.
{"formula": "NaYP2O7", "space_group": "P2_1", "property": "refractive index and optical absorption", "method": {"name": "r²SCAN by independent particles, moved to HSE06's gap, without excitons, local fields, phonons or spin–orbit coupling", "program": "dft", "known_error": "In our tests on 54 crystals with direct gaps over 1.2 eV, it missed the refractive index measured below the gap by 3% on average, while Abbe numbers were about a quarter too high, and absorption near the edge was often only half the measured."}, "notes": ["The onsets share the error of HSE06's gap. In our tests on 19 crystals other than halides to which it gave over 6 eV, HSE06 missed the measured gap, mostly an edge of absorption, by 0.65 eV on average, and was usually too narrow.", "The remaining notes are on the crystal's structure and ground state.", "The gap in r²SCAN is typically 20 to 30% too narrow, by our tests."], "values": {"refractive_index_at_long_wavelengths": 1.57, "electronic_permittivity": 2.48, "refractive_index_at_589_nm": 1.59, "birefringence_at_long_wavelengths": 0.004, "birefringence_at_589_nm": 0.004, "abbe_number": 73, "onset_of_direct_absorption_at_1_per_μm_eV": 8.04, "onset_above_band_gap_eV": 0.76, "onset_of_direct_absorption_at_10_per_μm_eV": 8.26, "direct_absorption_at_589_nm_per_μm": 0, "efficiency_of_an_ideal_solar_cell_0.5_μm_thick_by_direct_absorption_percent": 0.0}, "structure": {"cell": {"a": 7.081, "b": 5.326, "c": 8.679, "beta": 110.75}, "sites": [["Na", "2a", 0.1647, 0, 0.0526], ["Y", "2a", 0.2069, 0.5043, 0.7518], ["P", "2a", 0.1262, 0.5266, 0.3141], ["P", "2a", 0.4498, 0.478, 0.1887], ["O", "2a", 0.0233, 0.7451, 0.2018], ["O", "2a", 0.035, 0.2798, 0.2326], ["O", "2a", 0.1264, 0.5599, 0.4865], ["O", "2a", 0.2872, 0.5614, 0.0288], ["O", "2a", 0.3581, 0.1304, 0.7675], ["O", "2a", 0.3599, 0.5322, 0.3321], ["O", "2a", 0.4888, 0.1965, 0.1903]], "relaxed_in": "r²SCAN", "starting_structure": "a measured one from the Crystallography Open Database"}, "ground_state": {"method": "r²SCAN", "program": "dft", "energy_above_hull_meV_per_atom": 21, "magnetic_order": "none"}, "notes_on_the_results": {"notes": ["Every transition is moved up by 1.13 eV, which makes the least direct gap 7.30 eV, as in HSE06. The band gap in HSE06 is 7.28 eV, and without phonons nothing is absorbed between the two.", "The transition across r²SCAN's least direct gap, at Γ, is weak: its Kane energy 2|p|²/m is 0.02 eV, as a mean over polarisations. That is summed over the 2 transitions within about 0.03 eV of the lowest. The first transition at that point whose mean Kane energy is 1 eV or more lies 1.10 eV higher.", "Direct absorption that is under 1 per μm, but can still matter in a thick piece, begins at the least direct gap of 7.30 eV.", "Some polarisation reaches 1 per μm at 8.01 eV, and at 8.13 eV all of them do, a spread of 0.12 eV. The first polarisation lies along b and the last at 23° from c, 90° apart.", "Up to 14 eV, the mean ε₂, smoothed, has peaks of 1.9 at 9.3 eV, 3.2 at 11.1 eV and 3.0 at 12.2 eV."]}, "run_times": {"this_property": ["HSE06 single point with band energies (22 atoms, 18 k-points, bands at 6 k-points): 26 s on 16 vCPUs (AMD EPYC).", "r²SCAN single point with independent-particle optics, 2 runs (22 atoms, 60 k-points): 40 s (1 k-point for the optics, 56 empty bands) and 8.3 min (81 empty bands) on 4 vCPUs (AMD EPYC).", "Together these used 43 vCPU-minutes."]}}